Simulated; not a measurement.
{"conductor": "NiAl (CsCl type)", "space_group": "Pm-3m (221)", "shape": "a free-standing (110) film", "atoms_in_the_bare_cut's_repeat": "Al9Ni9", "cover_on_the_upper_face": "O", "nominal_thickness_nm_at_r²SCAN's_lattice": 1.82, "series": ["The (110) films of NiAl (CsCl type), with O on the upper face", "Covers on the 1.82 nm (110) film of NiAl (CsCl type)"], "about": "The ballistic conductance counts the channels that are open along the current, with the atoms at rest. It's the most that this perfect periodic structure could pass, with ideal contacts, and isn't a resistivity: a real line conducts far less once it's longer than a mean free path, and roughness can scatter its surface's states most.", "method": "Plane-wave PAW DFT in VASP, in r²SCAN, PBEsol and RPBE, at 450 eV, with the datasets O, Al and Ni, about 13 Å of vacuum and no dipole correction. The structure is r²SCAN's, and in PBEsol and RPBE it's scaled evenly to that method's own bulk volume, without being relaxed again. The self-consistent run, which gives the work function, has a Gaussian smearing of 0.06 eV, and k-points that span 60 Å or more. In its fixed potential we took the bands and their slopes at 192 k-points in r²SCAN. Our own script then continued each level linearly across its cell of that mesh, found the chemical potential at 300 K, and averaged the number of open channels over the electrons' energies. The bulk's values are calculated likewise, along the same direction. The nominal thickness is that of a layer that holds the conductor's atoms at the bulk's mean volume for an atom. The adsorption energy is over the bare film and half of a molecule of O2, at 0 K and with no zero-point energy, so a negative one binds. 1 fΩ m² is 10⁻¹⁵ Ω m², and one quantum is 77.5 µS.", "structure_found_by": "It's a flat cut through the crystal. It keeps r²SCAN's bulk lattice along its plane, in the shortest repeat. PBEsol relaxed all its atoms, both as cut and from a shaken start with no symmetry. The shaken one ended no lower, to within 7 meV, so r²SCAN then relaxed the other. Longer repeats and other packings weren't searched, so it needn't be the lowest form, and a real film might reconstruct or break up. One O atom in each repeat was then set on the upper face at 6 places in turn, and the whole film was shaken and relaxed in PBEsol. Those ended up to 1.23 eV apart, and r²SCAN relaxed the lowest, in any symmetry that it nearly had and that cost it no energy. Other coverages, other orders and starts beneath the face weren't tried. The cover has one atom in each repeat of the bare film, or 8.6 per nm². It's perfectly ordered, so it changes the bands but scatters nothing. Its atoms lie 2.9 Å apart, in rows that are 4.0 Å apart and run at 0° to [001] and 90° to [1-10]. r²SCAN's relaxation has 0.1 eV of smearing, and k-points that span 40 Å or more. With those it also tried a start with parallel moments and one with mixed signs. No moment of 0.1 μB stayed that lowers the cell by 3 meV, so the final runs start with no spin.", "tests": "Our sums gave free electrons' exact conductance within 1% in one, two and three dimensions, but they can miscount at a node or a small gap, usually upwards, unless the mesh there is very fine. Several metals' bulk conductances are within about 1% of those that a second code, our DFT code, gave by another method, and CoSi's and CuAl2's within 3%. A finer mesh moved most tested bulks' by at most about 1%. In seven films, of Cu, Ru, Mo, NiAl, MoP, CoSi and NbAs, a cutoff of 600 eV, 5 Å more vacuum, denser k-points or a finer mesh for the bands moved r²SCAN's conductance by at most 1.1%, its excess energy by 0.4% and its work function by 0.03 eV (0.7%). ", "lab_check": "The conductance hasn't been checked against measurements. The work functions missed our check, on 24 clean faces of ten elements, in films of 1.5 nm or more, against Derry, Kern and Worth's recommended values (as arXiv:1902.07811 quotes them). On average r²SCAN's were 0.28 eV (5.9%) off, PBEsol's 0.20 eV (4.2%) and RPBE's 0.41 eV (8.7%), mostly too low, where our mark was 5%. Their changes between faces were 38 to 43% off, against a mark of 35%, though about 89% had the right sign.", "results": {"r²SCAN": {"ballistic_conductance_along": {"[001]": {"in_quanta_of_2e2_over_h_per_nm_of_width": 19.9, "per_area_of_the_cross_section_per_fOhm_m2": 0.847, "the_bulk's_per_fOhm_m2": 0.988, "over_the_bulk's": 0.858, "over_the_bare_film's": 0.868, "quanta_with_the_chemical_potential_shifted_by_eV": {"-0.2": 18.6, "-0.1": 20.0, "+0.1": 18.9, "+0.2": 18.3}, "conductivity_over_the_bulk's_if_all_states_had_one_lifetime": 0.636}, "[1-10]": {"in_quanta_of_2e2_over_h_per_nm_of_width": 13.7, "per_area_of_the_cross_section_per_fOhm_m2": 0.582, "the_bulk's_per_fOhm_m2": 1.03, "over_the_bulk's": 0.566, "over_the_bare_film's": 0.65, "quanta_with_the_chemical_potential_shifted_by_eV": {"-0.2": 12.5, "-0.1": 13.1, "+0.1": 13.5, "+0.2": 13.3}, "conductivity_over_the_bulk's_if_all_states_had_one_lifetime": 0.391}}, "density_of_states_at_the_chemical_potential_per_eV_and_atom_of_the_conductor": 0.427, "the_bulk's_density_of_states": 0.391, "mean_of_the_two_faces'_work_functions_eV": 5.26, "adsorption_energy_eV_per_atom": -3.66}, "PBEsol": {"lengths_scaled_by": 1.0003, "ballistic_conductance_along": {"[001]": {"in_quanta_of_2e2_over_h_per_nm_of_width": 20.0, "per_area_of_the_cross_section_per_fOhm_m2": 0.849, "the_bulk's_per_fOhm_m2": 0.995, "over_the_bulk's": 0.853, "over_the_bare_film's": 0.846, "quanta_with_the_chemical_potential_shifted_by_eV": {"-0.2": 18.6, "-0.1": 20.0, "+0.1": 19.1, "+0.2": 18.7}, "conductivity_over_the_bulk's_if_all_states_had_one_lifetime": 0.634}, "[1-10]": {"in_quanta_of_2e2_over_h_per_nm_of_width": 13.9, "per_area_of_the_cross_section_per_fOhm_m2": 0.593, "the_bulk's_per_fOhm_m2": 1.03, "over_the_bulk's": 0.575, "over_the_bare_film's": 0.655, "quanta_with_the_chemical_potential_shifted_by_eV": {"-0.2": 12.7, "-0.1": 13.3, "+0.1": 13.9, "+0.2": 13.6}, "conductivity_over_the_bulk's_if_all_states_had_one_lifetime": 0.397}}, "density_of_states_at_the_chemical_potential_per_eV_and_atom_of_the_conductor": 0.434, "the_bulk's_density_of_states": 0.401, "mean_of_the_two_faces'_work_functions_eV": 5.24, "adsorption_energy_eV_per_atom": -3.51}, "RPBE": {"lengths_scaled_by": 1.0186, "ballistic_conductance_along": {"[001]": {"in_quanta_of_2e2_over_h_per_nm_of_width": 19.4, "per_area_of_the_cross_section_per_fOhm_m2": 0.811, "the_bulk's_per_fOhm_m2": 0.966, "over_the_bulk's": 0.84, "over_the_bare_film's": 0.836, "quanta_with_the_chemical_potential_shifted_by_eV": {"-0.2": 18.4, "-0.1": 19.6, "+0.1": 18.6, "+0.2": 18.1}, "conductivity_over_the_bulk's_if_all_states_had_one_lifetime": 0.628}, "[1-10]": {"in_quanta_of_2e2_over_h_per_nm_of_width": 13.6, "per_area_of_the_cross_section_per_fOhm_m2": 0.569, "the_bulk's_per_fOhm_m2": 0.997, "over_the_bulk's": 0.571, "over_the_bare_film's": 0.638, "quanta_with_the_chemical_potential_shifted_by_eV": {"-0.2": 12.7, "-0.1": 13.3, "+0.1": 13.8, "+0.2": 14.0}, "conductivity_over_the_bulk's_if_all_states_had_one_lifetime": 0.399}}, "density_of_states_at_the_chemical_potential_per_eV_and_atom_of_the_conductor": 0.464, "the_bulk's_density_of_states": 0.425, "mean_of_the_two_faces'_work_functions_eV": 5.07, "adsorption_energy_eV_per_atom": -3.14}}, "agreement_on_the_conductance_per_area": {"[001]": {"range_across_methods_as_percent_of_their_mean": 5, "it_is": "below the bulk's in every method"}, "[1-10]": {"range_across_methods_as_percent_of_their_mean": 4, "it_is": "below the bulk's in every method"}}, "inside_the_film": {"about": "In r²SCAN. The shares of the conductance along [001] weigh each state by its projections on the atoms' spheres, which favour d orbitals.", "layers": 9, "spacings_of_the_top_layers_in_the_bulk_and_here_A": [[2.023, 2.085], [2.023, 2.016], [2.023, 2.033]], "the_cover": {"atoms_per_nm2": 8.6, "height_over_the_conductor's_highest_atom_A": 0.8, "bonds_within_1.25_times_its_shortest_A": {"Al": [1.77, 1.77], "Ni": [1.95]}, "percent_of_the_conductance": 1.1}, "percent_of_the_conductance_by_layer_from_the_top": [["AlNi", 9.0], ["AlNi", 9.5], ["AlNi", 10.8], ["AlNi", 10.6], ["AlNi", 10.2], ["AlNi", 11.1], ["AlNi", 12.1], ["AlNi", 11.8], ["AlNi", 13.8]]}, "structure_in_r²SCAN": {"repeat_A": [[2.8616, 0.0, 0.0], [0.0, 4.0469, 0.0]], "currents'_directions": {"[001]": [1.0, 0.0, 0.0], "[1-10]": [0.0, 1.0, 0.0]}, "atoms_A": [["Al", 1.441, 2.025, 7.434], ["Ni", 0.01, 0.001, 7.615], ["Al", 1.441, 0.002, 9.528], ["Ni", 0.01, 2.026, 9.55], ["Al", 1.441, 2.028, 11.562], ["Ni", 0.01, 0.006, 11.547], ["Al", 1.441, 0.0, 13.58], ["Ni", 0.01, 2.025, 13.589], ["Al", 1.441, 2.012, 15.612], ["Ni", 0.01, -0.014, 15.606], ["Al", 1.441, -0.008, 17.634], ["Ni", 0.01, 2.013, 17.633], ["Al", 1.441, 2.024, 19.667], ["Ni", 0.01, 0.016, 19.666], ["Al", 1.441, -0.039, 21.643], ["Ni", 0.01, 1.992, 21.722], ["Al", 1.441, 1.875, 24.031], ["Ni", 0.01, -0.216, 23.504], ["O", 0.01, 1.21, 24.827]]}, "run_times": ["r²SCAN relaxation of a bulk crystal, in VASP, 2 runs (2 atoms): 11 to 27 s each on 16 vCPUs (AMD EPYC).", "r²SCAN bands of a bulk crystal, in VASP (2 atoms): 209 s on 16 vCPUs (AMD EPYC).", "PBEsol relaxation of a bulk crystal, in VASP, 2 runs (2 atoms): 7 to 8 s each on 16 vCPUs (AMD EPYC).", "PBEsol bands of a bulk crystal, in VASP (2 atoms): 84 s on 16 vCPUs (AMD EPYC).", "RPBE relaxation of a bulk crystal, in VASP, 2 runs (2 atoms): 8 to 10 s each on 16 vCPUs (AMD EPYC).", "RPBE bands of a bulk crystal, in VASP (2 atoms): 85 s on 16 vCPUs (AMD EPYC).", "PBEsol relaxation of a film, in VASP, 9 runs (18 to 19 atoms): 185 to 2,859 s each on 16 vCPUs (AMD EPYC).", "r²SCAN relaxation of a film, in VASP, 2 runs (18 to 19 atoms): 499 to 729 s each on 16 vCPUs (AMD EPYC).", "r²SCAN single point of a film, in VASP, 5 runs (18 to 19 atoms): 466 to 1,208 s each on 16 vCPUs (AMD EPYC, Intel Xeon).", "r²SCAN bands of a film, in VASP, 2 runs (18 to 19 atoms): 1,580 to 2,408 s each on 16 vCPUs (AMD EPYC, Intel Xeon).", "r²SCAN single point of a bulk crystal, in VASP (2 atoms): 75 s on 16 vCPUs (AMD EPYC).", "PBEsol bands of a film, in VASP, 2 runs (18 to 19 atoms): 1,000 to 1,064 s each on 16 vCPUs (AMD EPYC).", "PBEsol single point of a bulk crystal, in VASP (2 atoms): 38 s on 16 vCPUs (AMD EPYC).", "RPBE bands of a film, in VASP, 2 runs (18 to 19 atoms): 735 to 1,369 s each on 16 vCPUs (AMD EPYC).", "RPBE single point of a bulk crystal, in VASP (2 atoms): 42 s on 16 vCPUs (AMD EPYC).", "PBEsol relaxation of a film, in VASP, which ended unfinished (19 atoms): 2,436 s on 16 vCPUs (AMD EPYC).", "r²SCAN relaxation of a molecule, in VASP, 2 runs (2 atoms): 24 to 63 s each on 16 vCPUs (AMD EPYC).", "r²SCAN single point of a molecule, in VASP (2 atoms): 34 s on 16 vCPUs (AMD EPYC).", "PBEsol single point of a film, in VASP (18 atoms): 337 s on 16 vCPUs (Intel Xeon).", "PBEsol relaxation of a molecule, in VASP, 2 runs (2 atoms): 14 to 30 s each on 16 vCPUs (AMD EPYC).", "PBEsol single point of a molecule, in VASP (2 atoms): 14 s on 16 vCPUs (AMD EPYC).", "RPBE single point of a film, in VASP (18 atoms): 287 s on 16 vCPUs (Intel Xeon).", "RPBE relaxation of a molecule, in VASP, 2 runs (2 atoms): 17 to 28 s each on 16 vCPUs (AMD EPYC).", "RPBE single point of a molecule, in VASP (2 atoms): 13 s on 16 vCPUs (AMD EPYC)."]}